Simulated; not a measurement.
{"formula": "SrBiMnSbO6", "space_group": "Pc", "property": "altermagnetism and spin splitting", "method": {"name": "r²SCAN+U (U = 1.7 eV on Mn)", "program": "dft", "known_error": "Its classing of a given order agreed with a second analysis for all 137 antiferromagnets in our tests, so it is as sure as the calculated order and structure."}, "notes": ["The values leave out spin–orbit coupling.", "The remaining notes are on the crystal's structure and ground state.", "In our tests on oxides, the gap in r²SCAN with a U missed measured ones by 0.5 eV on average, and was about as often too wide as too narrow.", "With spin–orbit coupling a gap in r²SCAN+U is usually too narrow, so it needn't be nearer the real one than the gap without.", "r²SCAN+U can choose the wrong magnetic order, or give one to a crystal that really has none."], "caution": "The crystal's structure or ground state is in some doubt; see the notes after the results.", "structure": {"cell": {"a": 5.585, "b": 5.885, "c": 9.855, "beta": 124.45}, "sites": [["Sr", "2a", 0, 0.2069, 0], ["Bi", "2a", 0.4613, 0.3145, 0.4733], ["Mn", "2a", 0.2394, 0.2383, 0.7476], ["Sb", "2a", 0.7422, 0.2444, 0.2555], ["O", "2a", 0.0011, 0.4873, 0.8103], ["O", "2a", 0.0785, 0.0601, 0.2973], ["O", "2a", 0.4236, 0.43, 0.241], ["O", "2a", 0.5119, 0.0336, 0.7103], ["O", "2a", 0.5696, 0.2939, 0.0176], ["O", "2a", 0.8862, 0.2189, 0.4946]], "relaxed_in": "r²SCAN+U (U = 1.7 eV on Mn)", "starting_structure": "a calculated one from the Alexandria database"}, "values": {"is_altermagnet": false, "largest_spin_moment_within_a_sphere_μB": 4.2, "best_other_order_less_best_altermagnet_meV_per_magnetic_atom": -1.7}, "ground_state": {"method": "r²SCAN+U", "program": "dft", "energy_above_hull_meV_per_atom": 1, "magnetic_order": "antiferromagnetic"}, "notes_on_the_results": {"notes": ["In the calculated order, spins are opposed in all of the Mn–Mn pairs at 5.58 Å and in half at 5.67 Å. The real crystal's pattern can be another.", "It isn't an altermagnet, since a translation takes one spin's atoms to the other's, which makes the two spins' bands the same at every k-point. Of the orders that were searched, the best altermagnet lies 1.7 meV per Mn higher. That compares the best order of each sort on the structure and k-points of the search's rougher runs, and so leaves out what each gains by relaxing.", "The remaining notes are on the crystal's structure and ground state.", "The ground state's band edges weren't searched for again with spin–orbit coupling, so its gap with that may be too wide."]}}